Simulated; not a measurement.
{"formula": "BaGaAlTe4", "space_group": "P4/nbm", "property": "surface energy and band edges", "of": {"face": "(1 1 0)", "termination": "half a plane of Ba, with Te at 0.98 Å beneath it as cut"}, "method": {"name": "r²SCAN+rVV10 on a slab, with HSE06 for the band edges that are marked so", "program": "dft", "known_error": "In our tests on ten faces, ionisation energies were on average 0.4 eV off in HSE06 and 0.8 in r²SCAN, and up to 1.1 and 1.7 too low (MgO), and seven faces' affinities 0.3 and 0.4 eV off on average, and up to 0.9 and 1.2; the surface energy is untested."}, "notes": ["The cut leaves half of one plane on each side, and a face that ends in a whole plane can have very different values.", "The cut breaks 9.9 Ba–Te (3.59 Å) bonds per nm², for the two new faces together.", "The slab is bare and stoichiometric. A learned potential (PET-OMat) chose its cut and starting positions, from which r²SCAN+rVV10 relaxed it, with its middle held. A reconstruction may have been missed.", "The remaining notes are on the crystal's structure and ground state.", "The gap in r²SCAN+rVV10 is typically 20 to 30% too narrow, by our tests.", "With spin–orbit coupling a gap in r²SCAN+rVV10 is usually too narrow, so it needn't be nearer the real one than the gap without."], "values": {"surface_energy_J_per_m2": 0.45, "ionisation_energy_eV": 4.05, "electron_affinity_eV": 2.75, "ionisation_energy_hse06_eV": 4.21, "electron_affinity_hse06_eV": 2.54, "gap_at_face_eV": 1.3, "tensile_surface_stress_averaged_over_directions_N_per_m": -0.1, "outer_atoms_move_out_from_slab_middle_A": {"Ba": -0.57}}, "structure": {"origin_choice": 2, "cell": {"a": 8.511, "c": 6.724}, "sites": [["Ba", "2a", 0.25, 0.25, 0], ["Ga", "2c", 0.75, 0.25, 0], ["Al", "2d", 0.75, 0.25, 0.5], ["Te", "8m", 0.0812, 0.9188, 0.2525]], "relaxed_in": "r²SCAN+rVV10", "starting_structure": "a calculated one, made by putting other elements into a structure from the Materials Project or the Crystallography Open Database and relaxing it with the learned potential PET-OMat", "slab": {"atoms": 84, "thickness_A": 18.1, "surface_cell": {"a": 12.04, "b": 13.45, "gamma": 90.0}}}, "ground_state": {"method": "r²SCAN+rVV10", "program": "dft", "energy_above_hull_meV_per_atom": 0, "magnetic_order": "none"}, "notes_on_the_results": {"notes": ["The values leave out spin–orbit coupling, which takes the crystal's gap from 1.30 to 1.05 eV, and can move both band edges."]}, "run_times": {"this_property": ["The learned potential PET-OMat, first guess at the structure, which DFT may not use (14 atoms): 11 s on 4 vCPUs (Intel Xeon).", "The learned potential PET-OMat, screening and relaxations of candidate slabs, 3 runs (at most 128 atoms): from 67 s (1 face) to 7.0 min (12 faces) on 16 vCPUs (AMD EPYC), summing to 9.6 min.", "r²SCAN+rVV10 relaxation in a fixed cell, 6 runs (cell with vacuum): from 17 s (42 atoms, 6 k-points, 4 steps) to 84 s (84 atoms, 4 k-points, 5 steps) on 16 vCPUs (AMD EPYC), summing to 4.7 min.", "r²SCAN+rVV10 single point, 7 runs (cell with vacuum): from 13 s (28 atoms, 9 k-points) to 73 s (84 atoms, 4 k-points) on 16 vCPUs (AMD EPYC), summing to 4.3 min.", "r²SCAN+rVV10 single point, 5 runs: from 12 s (14 atoms, 3×3×3 k-mesh) to 53 s (56 atoms, 1 k-point, cell with vacuum) on 4 vCPUs (AMD EPYC), summing to 2.4 min.", "r²SCAN+rVV10 single point with band energies, 3 runs (cell with vacuum): from 63 s (42 atoms, 9 k-points, bands at 20 k-points) to 2.9 min (70 atoms, 6 k-points, bands at 11 k-points) on 16 vCPUs (AMD EPYC), summing to 6.5 min.", "r²SCAN+rVV10 single point with band energies, 2 runs (14 atoms, bands at 1 k-point): 12 s (36 k-points) and 13 s (3×3×3 k-mesh) on 4 vCPUs (AMD EPYC).", "HSE06 single point with band energies (14 atoms, 36 k-points, bands at 1 k-point): 21 s on 16 vCPUs (AMD EPYC).", "HSE06 single point, 3 runs (cell with vacuum): from 45 s (56 atoms, 1 k-point) to 81 s (42 atoms, 2 k-points) on 16 vCPUs (AMD EPYC), summing to 3.0 min.", "Together these used 7.8 vCPU-hours.", "These runs were for 3 cuts of its faces together."]}}